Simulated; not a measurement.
{"formula": "C10H16Cl2N2O4", "space_group": "P2_1/c", "property": "relaxed structure and formation energy", "method": {"name": "r²SCAN+rVV10", "program": "dft", "known_error": "On molecular and organic crystals with hydrogen in our tests, none with a Hubbard U, it put 14 formation energies 0.1 eV per atom below their measured enthalpies, and made volumes 5% too small, on average. Its competing phases and elements may have used any of our builds. Put on one zero, their energies agreed within 0.13 meV per atom in nine of ten, but about one magnetic run in fifty ended in another state."}, "notes": ["The hull is built from a list of measured and predicted phases of these elements, in the same method. Most of those were relaxed by a learned potential and then loosely by DFT, which in a few left the potential's cell as it was.", "The formation energy leaves out zero-point energy, which matters with so much hydrogen, and in our tests those of compounds rich in N–H bonds lay 0.06 to 0.19 eV per atom below their measured enthalpies.", "The cohesive energy is relative to free atoms, and not to free molecules.", "An organic compound can lie far above the hull and still keep, since its bonds change only over high barriers.", "The groups are judged by their atoms' distances, and leave out bonds to metals.", "A label such as C1 counts that element's sites, in the structure's order.", "The formation energy is relative to graphite, H₂ molecules, O₂ molecules, N₂ molecules and Cl₂ molecules.", "Our list of phases has no other structure of this formula, so none was compared."], "caution": "Some of these results are doubtful; see the notes after them.", "structure": {"cell": {"a": 8.574, "b": 8.452, "c": 10.769, "beta": 123.82}, "sites": [["C", "4e", 0.0225, 0.1011, 0.4039], ["C", "4e", 0.1482, 0.5239, 0.1565], ["C", "4e", 0.1725, 0.0894, 0.5561], ["C", "4e", 0.252, 0.5906, 0.6139], ["C", "4e", 0.4145, 0.7048, 0.0582], ["H", "4e", 0.1146, 0.6407, 0.5328], ["H", "4e", 0.2413, 0.0374, 0.1193], ["H", "4e", 0.2833, 0.6499, 0.9713], ["H", "4e", 0.3093, 0.6434, 0.7232], ["H", "4e", 0.3255, 0.5788, 0.4601], ["H", "4e", 0.4668, 0.6512, 0.1663], ["H", "4e", 0.5096, 0.5707, 0.6403], ["H", "4e", 0.5183, 0.6944, 0.0302], ["O", "4e", 0.2888, 0.5394, 0.2884], ["O", "4e", 0.3225, 0.1623, 0.6152], ["N", "4e", 0.3802, 0.6249, 0.5661], ["Cl", "4e", 0.0515, 0.2283, 0.2913]], "relaxed_in": "r²SCAN+rVV10", "before_relaxation": {"source": "a measured one from the Crystallography Open Database", "space_group": "P2_1/c", "cell": {"a": 8.59, "b": 9.113, "c": 10.826, "beta": 124.06}, "sites": [["C", "4e", 0.021, 0.0939, 0.4042], ["C", "4e", 0.1456, 0.5166, 0.1588], ["C", "4e", 0.168, 0.0873, 0.5576], ["C", "4e", 0.2587, 0.5987, 0.6093], ["C", "4e", 0.4149, 0.7049, 0.058], ["H", "4e", 0.1372, 0.641, 0.5406], ["H", "4e", 0.2473, 0.006, 0.1097], ["H", "4e", 0.2965, 0.6586, 0.9886], ["H", "4e", 0.3087, 0.6363, 0.7075], ["H", "4e", 0.3391, 0.5987, 0.4722], ["H", "4e", 0.4689, 0.6633, 0.1553], ["H", "4e", 0.4981, 0.5945, 0.6269], ["H", "4e", 0.4984, 0.6896, 0.0266], ["O", "4e", 0.2832, 0.524, 0.2923], ["O", "4e", 0.3149, 0.1584, 0.6167], ["N", "4e", 0.3858, 0.6369, 0.5632], ["Cl", "4e", 0.0507, 0.2123, 0.2936]]}}, "values": {"formation_energy_eV_per_atom": -0.364, "energy_above_hull_meV_per_atom": 262, "cohesive_energy_eV_per_atom": 4.43, "band_gap_eV": 1.74, "gap_is_direct": false, "least_direct_gap_eV": 1.75, "density_g_per_cm3": 1.53, "volume_Å3_per_atom": 9.54, "magnetic_order": "none", "covalent_groups_of_non_metals_per_formula_unit": {"C6Cl2O4": 1, "C2H8N": 2}, "dimensions_of_bonding": 0, "is_polar": false, "nearest_neighbours_Å": {"H–N": 1.04, "C–H": 1.09, "C–O": 1.24, "C–C": 1.39, "C–Cl": 1.74}, "neighbours": {"C1": "2 C at 1.39 and 1.42 Å (123° apart) and 1 Cl at 1.74 Å", "C2 and C3": "1 O at 1.24 to 1.26 Å and 2 C at 1.39 to 1.54 Å", "C4 and C5": "3 H at 1.09 Å and 1 N at 1.48 Å", "H1, H2, H3, H4, H6 and H8": "1 C at 1.09 Å", "H5 and H7": "1 N at 1.04 to 1.05 Å, facing 1 O at 1.72 to 1.73 Å (N–H···O 162°)", "O1 and O2": "1 C at 1.24 to 1.26 Å", "N": "2 H at 1.04 and 1.05 Å (108° apart) and 2 C at 1.48 Å (C–N–C 115°)", "Cl": "1 C at 1.74 Å"}, "lowest_mixture_of_other_formulas": [{"formula": "H2O", "space_group": "R-3", "share_of_atoms": 0.353, "formation_energy_eV_per_atom": -1.067, "structure_is_from": "the Materials Project"}, {"formula": "NH4Cl", "space_group": "P-43m", "share_of_atoms": 0.353, "formation_energy_eV_per_atom": -0.706, "structure_is_from": "the Materials Project"}, {"formula": "C", "share_of_atoms": 0.294}], "energy_above_that_mixture_meV_per_atom": 262}, "measured": ["Measured at an unlisted temperature: a = 8.590 Å, b = 9.113 Å, c = 10.826 Å and β = 124.06° (CrystEngComm, 2010; COD 7211517). The relaxed volume is 7.7% smaller. In the measured cell, the relaxed fractional coordinates put every atom but H within 0.17 Å of its measured place, and every H within 0.32 Å. A measured place of H is often rough, above all where it was found with X-rays, which hardly see H and put it too near the atom that it is bonded to."], "notes_on_the_results": {"notes": ["DFT reaches this structure both by itself and after a learned potential has taken the relaxation's first steps. No distortion of lower symmetry was looked for, except any that an order of spins or orbitals brings, so the crystal may be unstable against one.", "Its volume ends 8% smaller and its cell's b ends 7% shorter than in the measured structure from which it began. The calculation leaves out thermal and zero-point expansion.", "The strongest bonds, judged by their lengths, form separate C₆O₄Cl₂ and C₂H₈N groups, and the shortest contact between those is H–O at 1.72 Å. Between atoms other than H it is O–N at 2.73 Å.", "No moments survive from a start with parallel spins.", "The band gap is indirect, from Γ to the zone-boundary point k = (0.5, 0, 0). The least direct gap lies at the zone-boundary point k = (0.5, 0, 0). Here k is in the reciprocal axes of the conventional cell.", "In our tests on crystals of molecules, so narrow a gap in r²SCAN+rVV10 was typically 25 to 40% narrower than HSE06's, which may itself be too narrow."]}, "run_times": {"relaxation_and_ground_state": ["The learned potential PET-MAD, first guess at the structure, which DFT may not use (68 atoms): 29 s on 4 vCPUs (Intel Xeon).", "r²SCAN+rVV10 single point, 2 runs (68 atoms, 16 k-points, spin-polarised): 14 to 21 s each on 16 vCPUs (AMD EPYC).", "r²SCAN+rVV10 relaxation, 5 runs (68 atoms): from 10 s (16 k-points, 2 steps) to 37 s (16 k-points, 15 steps) on 16 vCPUs, summing to 1.9 min.", "r²SCAN+rVV10 single point with band energies, 2 runs (68 atoms, 16 k-points): 12 s (bands at 22 k-points) and 50 s (bands at 47 k-points) on 16 vCPUs (Intel Xeon).", "Together these used 58 vCPU-minutes."]}}